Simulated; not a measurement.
{"material": "amorphous SiO₂/largely crystalline HfO₂ with an oxide layer of 75% Mo and 25% Sc", "family": "dipole layers between amorphous silica and largely crystalline hafnia", "design": {"dopant": "Sc", "codopant": "Mo", "share": 75}, "added_cations_1e14_per_cm2": {"Mo": 5.44, "Sc": 1.81}, "method": "Learned potentials made this structure. NEP89 quenched the two films, and PET-MAD relaxed them, and then, with every mass set to 25 u, melted the middle of the stack at 5000 K, held it at 3200 K for 4.5 ps, cooled it to 1400 K in 9 ps and then to 100 K, and relaxed it. r²SCAN at 500 eV (PAW, Γ point, dipole correction) then relaxed it for up to 12 steps, towards 0.12 eV/Å. Atoms tagged 0 stayed where the potentials put them, and those tagged 2 moved as one body. The undoped stacks' and crystalline oxides' values were calculated beforehand in the DFT code, with the same PAW files. A threshold shift is the vacuum step of a blank, which is the same stack with a layer of HfO₂, less this stack's.", "check_against_measurements": "This method missed its check: for six elements, differences between mean shifts were 0.32 V off, where 0.25 was allowed and predicting no change gives 0.44. That supports a large change's direction, and not its size. The other quantities are unchecked. No measured shift was compared for Mo. Measured with Sc alone, in other stacks: −0.05 V for a whole film of its oxide, with fixed charge taken out (Adachi et al., ECS Transactions 11(4), 157, 2007).", "limits": "There is no silicon channel, gate metal or fixed charge, and the layer was put at the interface by hand. The potentials have no explicit long-range electrostatics. PET-MAD's energies favour large dipoles more than r²SCAN's do, so it probably exaggerates differences between layers. The slab's free faces can set its gap. The melt's height is fixed by an assumed volume for each oxide, which the added thickness mostly repeats.", "note": "This is one small glass. Its step scatters from glass to glass by 0.6 to 1.2 V, depending on the layer, so only the mean of many is a prediction. A state's shares are as the DFT code divides it among the atoms, and another division would give other shares.", "zero_of_the_shifts": "The blank only adds HfO₂ to HfO₂, which should shift nothing, yet its vacuum step lies 0.26 ± 0.05 V from that of the stack with no layer, for an unknown cause. So the zero of these shifts is unsure by about that much, and those from the blank were mostly more negative than the measured ones. This layer's mean shift is negative from the blank and positive from the stack with no layer, so the calculation doesn't show which way it moves a threshold.", "threshold_shift_of_all_cells_V": {"mean": -0.142, "standard_error": 0.07, "cells": 127, "mean_from_the_stack_with_no_layer": 0.121}, "r2SCAN": {"vacuum_step_hafnia_less_silica_eV": -0.64, "slab_gap_eV": 2.59, "highest_filled_state_shares": {"O": 0.95, "Si": 0.0, "Hf": 0.04, "Sc": 0.01, "Mo": 0.0}, "lowest_empty_state_shares": {"O": 0.38, "Si": 0.0, "Hf": 0.05, "Sc": 0.01, "Mo": 0.57}, "threshold_shift_V": -0.626, "largest_force_left_eV_per_angstrom": 0.13, "dopants": {"Mo": {"effective_coordination_number": 3.73, "oxygen_bond_angstrom": 1.772, "share_of_its_oxygens_on_Si": 0.09, "share_of_its_oxygens_on_Hf": 0.43}, "Sc": {"effective_coordination_number": 4.63, "oxygen_bond_angstrom": 2.064, "share_of_its_oxygens_on_Si": 0.0, "share_of_its_oxygens_on_Hf": 0.6}}, "Si_O_Si_bridges": 47, "oxygens_on_one_Si": 2, "O_O_bonds": 0}, "structure_from_the_learned_potentials": {"cell_angstrom": [10.5, 10.5, 30.0], "elements": "O O Si O O O O O O Si Si O Si Si Si O O O Si O O O Si O O O Si Si O O Si O O O Si O Si O O Si O O O O O Si O Si O Si Si O O Si Si Si O O O O O Si O O O O Si Si O O O O Hf O O Hf Hf O O Hf O O O Hf O O O O O O O O O Hf O O O Hf Hf O O Hf O Hf O O Hf O Hf O Hf O O O Hf O Hf Hf O O O O O Hf Hf O Hf Hf Hf Hf O O O O O O Hf O O O O Hf O O O Sc O Mo O O O O Mo O O Mo O O O O Mo O O Sc Mo O O O O O O Mo O", "tags": "01111011100000101111101111100001011011100010001001100011011011101101010121122121111122211211222211222111122221212111122222112112111111221122222211111111111111111111111111111", "positions_angstrom": [[4.499, 5.243, 7.895], [1.699, 2.221, 9.671], [5.378, 4.48, 11.823], [10.114, 1.515, 11.152], [1.344, 5.433, 12.427], [5.368, 9.921, 7.724], [6.692, 5.086, 12.541], [7.776, 3.044, 10.57], [10.249, 5.948, 10.442], [0.792, 3.009, 8.545], [7.914, 2.068, 6.271], [8.447, 5.785, 8.404], [2.76, 0.124, 5.53], [0.438, 2.083, 5.76], [9.014, 6.62, 9.639], [2.792, 8.955, 5.117], [2.445, 7.364, 11.17], [9.658, 8.029, 9.116], [7.96, 10.158, 11.053], [7.795, 6.722, 10.71], [10.019, 9.695, 17.04], [0.823, 3.657, 5.376], [3.696, 8.198, 10.555], [5.97, 1.257, 9.727], [2.892, 2.946, 13.569], [9.145, 6.174, 12.863], [1.081, 1.033, 10.61], [3.788, 9.513, 7.918], [1.086, 4.467, 7.826], [6.609, 2.054, 5.266], [2.963, 7.455, 5.948], [4.626, 7.116, 9.775], [4.731, 3.863, 5.64], [5.488, 2.837, 11.924], [4.357, 5.548, 9.431], [4.02, 1.155, 5.112], [2.653, 5.776, 11.543], [0.767, 10.136, 9.813], [4.383, 8.636, 11.954], [8.201, 5.135, 6.947], [9.337, 1.757, 5.518], [6.716, 5.608, 6.378], [2.025, 0.751, 11.898], [8.079, 3.522, 6.975], [2.84, 0.066, 7.15], [6.01, 0.874, 8.14], [5.485, 4.708, 10.218], [5.057, 2.26, 5.798], [9.622, 5.495, 6.177], [10.289, 5.415, 11.973], [6.586, 2.046, 11.016], [3.342, 8.028, 7.425], [1.396, 0.926, 5.07], [5.08, 5.308, 6.365], [9.37, 2.91, 10.747], [7.623, 6.389, 12.294], [7.493, 1.018, 7.461], [9.882, 3.865, 11.929], [4.022, 5.271, 12.335], [1.676, 6.366, 5.965], [2.897, 5.117, 10.055], [5.916, 8.799, 12.336], [9.892, 3.295, 9.278], [4.261, 6.503, 5.567], [3.48, 9.444, 9.539], [5.019, 8.844, 16.148], [0.707, 5.04, 6.314], [9.829, 9.412, 9.92], [0.707, 1.94, 7.342], [9.287, 9.283, 11.505], [5.08, 1.998, 7.411], [7.444, 0.948, 11.878], [9.03, 4.706, 23.391], [5.902, 2.22, 21.141], [4.203, 5.694, 18.691], [3.779, 2.119, 24.496], [7.279, 2.12, 24.498], [9.099, 2.274, 16.722], [5.528, 6.068, 24.871], [0.506, 0.589, 20.73], [2.152, 9.925, 21.405], [9.237, 7.393, 20.567], [7.24, 8.851, 20.144], [3.67, 8.92, 20.439], [0.275, 8.842, 23.115], [9.031, 3.264, 24.92], [3.778, 8.841, 23.112], [0.499, 9.53, 19.522], [4.16, 8.571, 18.511], [3.782, 6.12, 22.913], [5.078, 7.388, 20.874], [0.228, 2.03, 19.408], [7.273, 8.84, 23.113], [9.023, 9.954, 23.398], [7.276, 6.122, 22.913], [9.024, 0.82, 24.87], [1.975, 4.878, 21.258], [0.489, 6.469, 20.792], [5.526, 9.958, 23.401], [7.283, 3.591, 23.104], [2.028, 3.261, 24.914], [1.512, 3.441, 19.723], [2.058, 2.085, 21.182], [4.196, 0.01, 17.67], [8.89, 4.687, 21.355], [0.279, 6.122, 22.911], [5.531, 4.708, 23.389], [5.527, 0.823, 24.877], [0.275, 7.365, 24.501], [9.054, 10.438, 21.213], [3.777, 7.366, 24.501], [3.323, 0.325, 19.425], [9.023, 8.51, 24.925], [5.603, 4.884, 21.325], [9.214, 8.97, 18.982], [8.664, 3.106, 14.185], [7.133, 7.098, 20.944], [0.277, 2.118, 24.495], [2.026, 6.066, 24.867], [3.781, 3.59, 23.103], [2.027, 0.819, 24.868], [0.275, 0.871, 22.912], [5.216, 10.17, 21.251], [7.101, 0.445, 20.445], [7.273, 7.365, 24.502], [6.122, 6.2, 16.54], [7.24, 3.774, 20.731], [2.026, 9.953, 23.396], [0.706, 5.532, 17.299], [3.856, 5.689, 20.648], [6.763, 7.583, 12.991], [3.7, 3.395, 19.705], [0.302, 5.161, 19.31], [5.77, 0.746, 18.778], [3.784, 0.871, 22.914], [2.026, 8.509, 24.924], [4.002, 1.573, 20.891], [7.909, 2.345, 19.629], [7.274, 0.871, 22.914], [0.279, 3.591, 23.101], [5.524, 8.512, 24.93], [2.03, 4.705, 23.389], [9.027, 6.068, 24.869], [5.529, 3.266, 24.916], [2.361, 7.269, 20.511], [7.36, 1.72, 17.797], [0.319, 4.374, 15.581], [6.276, 9.785, 15.281], [2.16, 6.858, 16.792], [7.17, 5.624, 19.447], [6.65, 9.229, 10.98], [0.028, 7.409, 17.907], [0.933, 8.717, 16.672], [3.79, 2.06, 17.174], [0.765, 8.405, 15.02], [9.909, 2.853, 15.285], [7.892, 7.711, 17.794], [5.988, 3.569, 17.858], [5.902, 9.953, 13.49], [2.373, 9.805, 16.892], [7.469, 6.051, 17.633], [7.795, 9.101, 15.431], [3.359, 0.436, 14.494], [4.118, 6.972, 17.153], [2.247, 1.402, 13.658], [8.901, 5.242, 17.027], [2.025, 4.067, 17.841], [0.629, 1.571, 14.607], [8.18, 0.117, 18.614], [4.026, 4.787, 16.308], [8.556, 10.399, 9.545], [4.186, 3.739, 17.673], [6.19, 0.829, 16.153]]}, "structure_after_r2SCAN": {"cell_angstrom": [10.5, 10.5, 30.0], "elements": "O O Si O O O O O O Si Si O Si Si Si O O O Si O O O Si O O O Si Si O O Si O O O Si O Si O O Si O O O O O Si O Si O Si Si O O Si Si Si O O O O O Si O O O O Si Si O O O O Hf O O Hf Hf O O Hf O O O Hf O O O O O O O O O Hf O O O Hf Hf O O Hf O Hf O O Hf O Hf O Hf O O O Hf O Hf Hf O O O O O Hf Hf O Hf Hf Hf Hf O O O O O O Hf O O O O Hf O O O Sc O Mo O O O O Mo O O Mo O O O O Mo O O Sc Mo O O O O O O Mo O", "tags": "01111011100000101111101111100001011011100010001001100011011011101101010121122121111122211211222211222111122221212111122222112112111111221122222211111111111111111111111111111", "positions_angstrom": [[4.499, 5.243, 7.895], [1.698, 2.216, 9.667], [5.372, 4.417, 11.813], [10.1, 1.502, 11.126], [1.338, 5.366, 12.404], [5.368, 9.921, 7.724], [6.719, 4.966, 12.514], [7.755, 2.972, 10.52], [10.232, 5.893, 10.454], [0.792, 3.009, 8.545], [7.914, 2.068, 6.271], [8.447, 5.785, 8.404], [2.76, 0.124, 5.53], [0.438, 2.083, 5.76], [9.002, 6.589, 9.667], [2.792, 8.955, 5.117], [2.489, 7.353, 11.224], [9.651, 8.004, 9.176], [7.978, 10.126, 11.166], [7.788, 6.68, 10.742], [10.132, 9.329, 17.502], [0.823, 3.657, 5.376], [3.74, 8.204, 10.61], [5.956, 1.194, 9.733], [2.989, 2.78, 13.686], [9.144, 6.138, 12.882], [1.07, 1.023, 10.598], [3.788, 9.513, 7.918], [1.086, 4.467, 7.826], [6.609, 2.054, 5.266], [2.963, 7.455, 5.948], [4.651, 7.11, 9.813], [4.731, 3.863, 5.64], [5.455, 2.779, 11.89], [4.365, 5.551, 9.439], [4.02, 1.155, 5.112], [2.659, 5.753, 11.553], [0.74, 10.139, 9.779], [4.41, 8.662, 12.017], [8.201, 5.135, 6.947], [9.337, 1.757, 5.518], [6.716, 5.608, 6.378], [1.994, 0.733, 11.892], [8.079, 3.522, 6.975], [2.84, 0.066, 7.15], [6.01, 0.874, 8.14], [5.478, 4.682, 10.212], [5.057, 2.26, 5.798], [9.622, 5.495, 6.177], [10.271, 5.363, 11.988], [6.574, 1.991, 11.018], [3.342, 8.028, 7.425], [1.396, 0.926, 5.07], [5.08, 5.308, 6.365], [9.346, 2.888, 10.734], [7.612, 6.304, 12.322], [7.493, 1.018, 7.461], [9.801, 3.828, 11.953], [4.02, 5.209, 12.333], [1.676, 6.366, 5.965], [2.896, 5.13, 10.047], [5.919, 8.736, 12.537], [9.894, 3.3, 9.279], [4.261, 6.503, 5.567], [3.503, 9.423, 9.552], [5.175, 8.86, 16.624], [0.707, 5.04, 6.314], [9.814, 9.398, 9.959], [0.707, 1.94, 7.342], [9.354, 9.302, 11.568], [5.08, 1.998, 7.411], [7.436, 0.942, 11.934], [9.12, 4.402, 23.929], [6.007, 1.886, 21.576], [4.265, 5.417, 19.226], [3.868, 1.815, 25.034], [7.368, 1.816, 25.036], [9.281, 2.009, 16.99], [5.618, 5.764, 25.41], [0.58, 0.281, 21.254], [2.27, 9.653, 21.931], [9.347, 7.078, 21.102], [7.359, 8.553, 20.62], [3.782, 8.628, 20.976], [0.364, 8.538, 23.653], [9.121, 2.96, 25.458], [3.868, 8.537, 23.65], [0.588, 9.186, 20.078], [4.253, 8.274, 19.029], [3.872, 5.816, 23.451], [5.181, 7.091, 21.413], [0.338, 1.718, 19.921], [7.363, 8.536, 23.652], [9.113, 9.65, 23.936], [7.366, 5.818, 23.451], [9.114, 0.516, 25.409], [2.07, 4.579, 21.798], [0.607, 6.174, 21.347], [5.616, 9.654, 23.939], [7.373, 3.287, 23.643], [2.117, 2.957, 25.452], [1.608, 3.141, 20.249], [2.126, 1.796, 21.726], [4.304, -0.288, 18.194], [8.971, 4.357, 21.883], [0.369, 5.818, 23.45], [5.621, 4.404, 23.928], [5.617, 0.519, 25.415], [0.365, 7.061, 25.039], [9.131, 10.18, 21.77], [3.867, 7.062, 25.039], [3.507, 0.057, 19.971], [9.112, 8.206, 25.464], [5.671, 4.545, 21.862], [9.348, 8.591, 19.444], [8.728, 3.295, 14.608], [7.251, 6.834, 21.49], [0.367, 1.814, 25.033], [2.116, 5.762, 25.406], [3.871, 3.286, 23.641], [2.117, 0.515, 25.406], [0.364, 0.567, 23.45], [5.329, 9.878, 21.768], [7.223, 0.143, 20.907], [7.363, 7.061, 25.04], [6.164, 5.954, 17.049], [7.326, 3.479, 21.197], [2.116, 9.649, 23.934], [0.821, 5.238, 17.837], [3.96, 5.396, 21.194], [6.704, 7.423, 13.063], [3.783, 3.084, 20.232], [0.43, 4.884, 19.845], [6.013, 0.355, 19.068], [3.874, 0.567, 23.452], [2.116, 8.205, 25.462], [4.072, 1.287, 21.475], [8.008, 2.052, 20.083], [7.364, 0.567, 23.453], [0.369, 3.287, 23.639], [5.614, 8.208, 25.468], [2.12, 4.401, 23.928], [9.117, 5.764, 25.408], [5.619, 2.962, 25.454], [2.469, 6.981, 21.065], [7.658, 1.342, 18.228], [0.484, 4.204, 16.059], [6.477, 9.575, 15.6], [2.258, 6.592, 17.324], [7.256, 5.364, 20.013], [6.697, 9.178, 11.204], [0.108, 7.092, 18.364], [1.074, 8.394, 17.113], [4.007, 1.764, 17.67], [0.9, 8.107, 15.46], [9.99, 2.785, 15.596], [7.989, 7.316, 18.322], [6.11, 3.439, 18.452], [5.96, 9.751, 13.809], [2.489, 9.511, 17.342], [7.495, 5.673, 18.155], [7.841, 8.606, 15.68], [3.182, 0.233, 14.536], [4.221, 6.69, 17.702], [2.192, 1.304, 13.695], [8.942, 4.862, 17.574], [2.144, 3.766, 18.367], [0.573, 1.579, 14.613], [8.441, -0.179, 19.142], [4.134, 4.478, 16.838], [8.494, 10.331, 9.616], [4.308, 3.453, 18.212], [6.818, 0.632, 16.324]]}, "run_times": ["melt and quench of 2 cells with the learned potential PET-MAD, 64 runs (173 atoms): 3,276 to 6,754 s each on 4 vCPUs (AMD EPYC).", "r²SCAN relaxation, 128 runs (173 atoms): 110 to 1,056 s each on 16 vCPUs (AMD EPYC, Intel Xeon).", "HSE06 single point, 4 runs (173 atoms): 512 to 878 s each on 16 vCPUs (AMD EPYC, Intel Xeon)."]}